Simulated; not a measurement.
{"formula": "Co2NiAlC", "space_group": "P4/mmm", "property": "magnetic ground state among collinear orders", "method": {"name": "r²SCAN", "program": "dft", "known_error": "On metals of V to Ni other than oxides and halides in our tests, it told rightly whether a magnet has a net moment or is an antiferromagnet in 82 of 96, made strong magnets' net moments 14% too large on average, and gave moments to 13 of 22 that have no magnetic order. Its competing phases and elements may have used any of our builds. Put on one zero, their energies agreed within 0.13 meV per atom in nine of ten, but about one magnetic run in fifty ended in another state."}, "notes": ["The moments are spins alone, and a site's is that within a sphere whose radius is about 0.4 of its atom's shortest bond.", "r²SCAN puts the magnetic metals Cr, Fe and Co too low in energy beside many of their compounds, so one that has been made can seem unstable, most of all where that element is among its competing phases.", "Plain r²SCAN's moments in the antiferromagnetic metals that we tested were about right where the measured ones are large, but 1 to 2 μB too high where those are about 2 μB or less. Plain r²SCAN also gives moments, small or large, to many metals that have no magnetic order."], "caution": "Some of these results are doubtful; see the notes after them.", "values": {"magnetic_order": "antiferromagnetic", "kind_of_order_is_decided_in_this_method": true, "net_moment_μB_per_formula_unit": 0.0, "site_moments_μB": {"Co": [0.94, -0.94]}, "list_of_orders": [{"order": "the ground state's order (spins opposed in all of the Co–Co pairs at 2.63 Å, none of the bridged Co–Co pairs at 3.72 Å and none of the other Co–Co pairs at 3.73 Å)", "energy_meV_per_magnetic_atom": -19.7}, {"order": "spins opposed in half of the Co–Co pairs at 2.63 Å, all of the bridged Co–Co pairs at 3.72 Å and all of the other Co–Co pairs at 3.73 Å", "energy_meV_per_magnetic_atom": -3.9}, {"order": "parallel spins (0.2 μB on Ni)", "energy_meV_per_magnetic_atom": 0}]}, "structure": {"cell": {"a": 3.714, "c": 3.738}, "sites": [["Co", "2e", 0, 0.5, 0.5], ["Ni", "1a", 0, 0, 0], ["Al", "1c", 0.5, 0.5, 0], ["C", "1b", 0, 0, 0.5]], "relaxed_in": "r²SCAN", "starting_structure": "a calculated one from the Alexandria database"}, "ground_state": {"method": "r²SCAN", "program": "dft", "energy_above_hull_meV_per_atom": 158}, "notes_on_the_results": {"notes": ["By their coarse meshes of k-points, the list's energies can be several meV off.", "Spins are opposed in all of the Co–Co pairs at 2.63 Å and in none at 3.71 Å. The spins form alternating (100) layers, 1.9 Å apart.", "This is the lowest state found from nine collinear starts. The list's distances and energies, per Co, are from rougher runs with fewer k-points, on the structure relaxed from parallel spins. With the two compared states relaxed and with the full k-points, this state lies 19.7 meV per Co below parallel spins. The list leaves out further states, from +21 up."]}}